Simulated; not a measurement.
{"formula": "Mg2AlO2(BO3)", "space_group": "Pbam", "property": "relaxed structure and formation energy", "method": {"name": "r²SCAN", "program": "dft", "known_error": "On oxides and halides in our tests, it missed measured formation enthalpies by 0.07 eV per atom and volumes by 1% on average. Its competing phases and elements may have used any of our builds. Put on one zero, their energies agreed within 0.13 meV per atom in nine of ten, but about one magnetic run in fifty ended in another state."}, "notes": ["A learned potential took the relaxation's first steps, and DFT finished it. No distortion of lower symmetry was looked for, except any that an order of spins or orbitals brings, so the crystal may be unstable against one.", "The hull is built from a list of measured and predicted phases of these elements, in the same method. Most of those were relaxed by a learned potential and then loosely by DFT, which in a few left the potential's cell as it was.", "A label such as Mg1 counts that element's sites, in the structure's order.", "Our list of phases has no other structure of this formula, so none was compared.", "The gap in r²SCAN is typically 20 to 30% too narrow, by our tests."], "values": {"formation_energy_eV_per_atom": -3.025, "energy_above_hull_meV_per_atom": 3, "cohesive_energy_eV_per_atom": 6.07, "band_gap_eV": 6.24, "gap_is_direct": false, "least_direct_gap_eV": 6.27, "density_g_per_cm3": 3.44, "volume_Å3_per_atom": 8.94, "magnetic_order": "none", "dimensions_of_bonding": 3, "is_polar": false, "nearest_neighbours_Å": {"B–O": 1.36, "Al–O": 1.88, "Mg–O": 1.97}, "neighbours": {"Mg1, Mg2 and Mg3": "6 O at 1.97 to 2.09 Å [MgO₆ octahedron, angles 79 to 100°]", "Al": "6 O at 1.88 to 2.03 Å [AlO₆ octahedron, angles 82 to 101°]", "B": "3 O (1 at 1.36 and 2 at 1.39 Å)", "O1": "2 Al at 1.88 Å and 2 Mg at 1.97 and 2.02 Å", "O2": "2 Al at 1.96 Å and 3 Mg at 2.08 Å", "O3": "1 B at 1.36 Å and 3 Mg (1 at 2.04 and 2 at 2.06 Å)", "O4 and O5": "1 B at 1.39 Å, 1 Al at 2.00 to 2.03 Å and 2 Mg at 2.09 Å"}, "shortest_distances_of_other_pairs_Å": {"Mg–Al": 2.77, "Mg–Mg": 2.9, "Al–Al": 2.9}, "lowest_mixture_of_other_formulas": [{"formula": "Mg3(BO3)2", "space_group": "Pnnm", "share_of_atoms": 0.611, "formation_energy_eV_per_atom": -2.884, "structure_is_from": "the Materials Project"}, {"formula": "MgAl2O4", "space_group": "Fd-3m", "share_of_atoms": 0.389, "formation_energy_eV_per_atom": -3.254, "structure_is_from": "the Materials Project"}], "energy_above_that_mixture_meV_per_atom": 3}, "structure": {"cell": {"a": 9.192, "b": 12.071, "c": 2.899}, "sites": [["Mg", "2a", 0, 0, 0], ["Mg", "2d", 0, 0.5, 0.5], ["Mg", "4g", 0.0014, 0.2794, 0], ["Al", "4h", 0.2392, 0.8857, 0.5], ["B", "4h", 0.2316, 0.14, 0.5], ["O", "4g", 0.1149, 0.8573, 0], ["O", "4g", 0.1261, 0.4232, 0], ["O", "4h", 0.12, 0.6418, 0.5], ["O", "4h", 0.1545, 0.0412, 0.5], ["O", "4h", 0.1574, 0.24, 0.5]], "relaxed_in": "r²SCAN", "before_relaxation": {"source": "a guess, made by putting other elements into another crystal's structure, and relaxing or resizing it with learned potentials", "space_group": "Pbam", "cell": {"a": 9.184, "b": 12.068, "c": 2.902}, "sites": [["Mg", "2a", 0, 0, 0], ["Mg", "2d", 0, 0.5, 0.5], ["Mg", "4g", 0.0014, 0.2797, 0], ["Al", "4h", 0.239, 0.8856, 0.5], ["B", "4h", 0.2311, 0.1399, 0.5], ["O", "4g", 0.1151, 0.8572, 0], ["O", "4g", 0.1261, 0.4233, 0], ["O", "4h", 0.1206, 0.6416, 0.5], ["O", "4h", 0.1543, 0.0411, 0.5], ["O", "4h", 0.1571, 0.2397, 0.5]]}}, "notes_on_the_results": {"notes": ["Through its 6 O, Mg1 shares edges with 2 Mg and 4 Al, and corners with 2 Mg (Mg–O–Mg 116°) and 4 B. Through its 6 O, Mg2 shares edges with 6 Mg and 2 Al, and corners with 4 Al and 2 B. Through its 6 O, Mg3 shares edges with 4 Mg and 2 Al, and corners with 1 Mg (Mg–O–Mg 116°), 2 Al and 4 B. Through its 6 O, Al shares edges with 5 Mg and 2 Al, and corners with 4 Mg and 2 B. Through its 3 O, B shares corners with 7 Mg and 2 Al.", "The formation energy is relative to hcp Mg, fcc Al, α-rhombohedral B and O₂ molecules.", "The relaxed crystal is itself among the listed phases, one built by analogy with a form of Ni₂AlBO₅.", "No moments survive from a start with parallel spins.", "The band gap is indirect, from a point near k = (0, 0, 0.11) to Γ. At their nearest, the two edges' k-points lie 0.24 Å⁻¹ apart. The least direct gap lies at Γ. Here k is in the reciprocal axes of the conventional cell."]}, "run_times": {"relaxation_and_ground_state": ["The learned potential PET-MAD, first guess at the structure, which DFT may not use (36 atoms): 17 s on 4 vCPUs (AMD EPYC).", "r²SCAN single point (36 atoms, 32 k-points, spin-polarised): 29 s on 4 vCPUs (AMD EPYC).", "r²SCAN single point (36 atoms, 120 k-points): 12 s on 16 vCPUs (AMD EPYC).", "r²SCAN relaxation (36 atoms, 32 k-points, 4 steps): 10 s on 16 vCPUs (AMD EPYC).", "r²SCAN single point with band energies (36 atoms, 32 k-points, bands at 65 k-points): 13 s on 16 vCPUs (AMD EPYC).", "r²SCAN single point with band energies (36 atoms, 32 k-points, bands at 11 k-points): 20 s on 4 vCPUs (AMD EPYC).", "Together these used 14 vCPU-minutes."]}}